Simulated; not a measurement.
{"fragment": "O2", "formula": "O2", "face": "Al₃Ta(110)", "about": "Part of a network of reactions for the thermal atomic layer deposition of Al3Ta on itself. The slab was cut from the crystal at rev-vdW-DF2's lattice (a = 3.846, c = 8.550 Å), and is 8.1 Å thick, with its lowest 57% of atoms held and Al outermost. In rev-vdW-DF2 it had the lowest surface energy of 23 endings of 9 low-index faces that aren't polar, each in its smallest cell, at chemical potentials midway between those of the film's equilibria with its two neighbouring solids. In rev-vdW-DF2's tests of this slab with Cl, CO and an adatom, a finer k-mesh than the energies' moved an energy of adsorption by up to 0.01 eV (0.7%), a wider cell (where the site was the same) by 0.01 eV (0.6%), and more held layers by 0.04 eV (2.3%), where the percentages are of those energies' mean size.", "method": "Plane-wave PAW DFT. rev-vdW-DF2 made the structures and vibrations, from starts that learned potentials proposed, and r²SCAN+rVV10, optB88-vdW and RPBE are single points on those structures. optB88-vdW is close kin to rev-vdW-DF2, so their agreement shows little, and RPBE has no dispersion, so it binds large fragments too weakly. A star marks what is adsorbed. Each fragment is alone in its cell on a clean face, where a film that grows is crowded and rough. Energies are electronic, with no zero-point energy unless they say so. The slab is Al66Ta18, with its lowest 48 atoms held, in a cell of 1.40 nm² by 22.5 Å, with a dipole correction. Its k-mesh is 2×2 shifted for structures and 3×3 for energies, which are extrapolated from a Gaussian smearing of 0.2 eV. Each energy had a search for lower electronic states. rev-vdW-DF2's also tested for a magnet, and the other methods have spin only where it found one. Free molecules and solids were relaxed in rev-vdW-DF2 too, in cells and meshes of their own, and each method has one cutoff for them and the slab. Atoms count as bonded within 1.22 times the sum of their covalent radii plus 0.1 Å, and hollows of different stacking aren't told apart. Wavenumbers are with the slab held still, so by the reduced mass the stretch of a bond to one of its atoms is too low, by up to about half where that atom is much the lighter.", "search": "The learned potential PET-MAD relaxed 40 starts, which were made by bringing the free molecule down onto the face, and as that could put its centre on the slab, 24 more that were docked. It then tried 16 changes to the lowest. Another learned potential relaxed 48 more starts. DFT relaxed 5 of the proposed structures.", "known_errors": ["Against 9 binding energies of H, O and small molecules on Ru, Rh and Ir, derived from measurements, the mean absolute error was 0.33 eV (29% of the mean size) in rev-vdW-DF2, 0.49 (43%) in r²SCAN+rVV10, 0.33 (29%) in optB88-vdW and 0.29 (25%) in RPBE. In rev-vdW-DF2, all of them were too strong. RPBE's error is mostly that of NH₃ and two alkanes, which it binds too weakly or not at all. In rev-vdW-DF2, 7 differences between them of over 0.2 eV (0.61 on average) were 25% off, and 100% had the right sign. So rev-vdW-DF2 missed our pass mark (0.2 eV and 25%, with differences under 50% off and 85% right in sign). Trends between faces are barely tested. No measured case had a halogen, a precursor or a large ligand, or was on Mo or a compound.", "A random 75 early fragments were searched again, about three times as hard and from another seed. In rev-vdW-DF2 that found a state over 0.1 eV lower (3% of a mean formation energy) in 6 of them, by at most 0.8 eV. The larger ones among them had had about 50 to 65 starts on PET-MAD, where later ones have 112."], "first_starts_that_became_something_else_on_PET-MAD": {"2 O*": 33}, "outcome": "No minimum was found in which it stays whole. In rev-vdW-DF2 the lowest of its starts relaxed to 2 O*.", "run_times": ["a search for a fragment's poses with the learned potential PET-MAD (86 atoms): 501 s on 16 vCPUs (Intel Xeon).", "relaxations with a learned potential, and not DFT (86 atoms): 10 s on one shared H100.", "rev-vdW-DF2 relaxation of a slab, 6 runs (84 to 86 atoms): 35 to 351 s each on 16 vCPUs (AMD EPYC).", "rev-vdW-DF2 single point on a slab, with a search for lower electronic states, 2 runs (84 atoms): 15 to 180 s each on 16 vCPUs (AMD EPYC).", "r²SCAN+rVV10 single point on a slab, with a search for lower electronic states (84 atoms): 89 s on 16 vCPUs (AMD EPYC).", "optB88-vdW single point on a slab, with a search for lower electronic states (84 atoms): 43 s on 16 vCPUs (AMD EPYC).", "RPBE single point on a slab, with a search for lower electronic states (84 atoms): 25 s on 16 vCPUs (AMD EPYC)."]}